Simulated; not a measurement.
{"formula": "Ca2Cu4ZnGa3", "space_group": "P-4m2", "property": "orbital make-up of the electronic states", "method": {"name": "r²SCAN, with Löwdin's projections of the states", "program": "our DFT code", "known_error": "In our tests on 61 crystals, our DFT code and VASP agreed within 0.05 eV on a centre and 1 point on a share nine times in ten, but another choice of orbitals often changes a share by 10 to 60% of itself, and typically moves a centre by 0.1 eV, or by 0.3 for an early metal's d and 0.7 for a metal's p."}, "notes": ["Our DFT code projects the states on free atoms' orbitals, made orthogonal by Löwdin's method, and our own script averages over energy, so counts and shares are approximate.", "A shell's centre is the mean energy of the middle 80% of its filled states, over all its element's atoms, and its marks are the means around their 10% and 90% points. Its count includes its share of the bonds, so a formally empty shell has one too.", "In our tests against measurement (in arXiv:1505.05245 and arXiv:2007.11150), r²SCAN put the d states of Zn and Cd 1.6 to 3.2 eV too high.", "Energies are from the Fermi level, and states are counted down to −12 eV, or −17 for Zn 3d, Ga 4s and Ga 4p. A shell may have gaps between its marks, so its centre is a mean and needn't be a level. Weight in a distant band can pull a mark far out, and the centre too.", "Densities of states are of both spins, and are converged to about 5%, except beside narrow peaks and in dips. Those at the Fermi level are averaged over about 0.1 eV, so beside a steep edge they take in its tail.", "The rest of the states lies in shells that aren't named, such as most elements' outer s, or in no orbital, as between the atoms. Most metals' empty p shells aren't projected on, so their neighbours' counts and shares take in part of that weight.", "The empty d shell of Ca is projected on for the shares, and not for the counts.", "The d shell of Ca is wide enough to take in part of the neighbours' states, so its weight at the Fermi level can be too high."], "values": {"filled_shells": {"Cu 3d": {"electrons_per_atom": 9.7, "centre_eV": -3.31, "lower_mark_eV": -4.0, "upper_mark_eV": -2.6}, "Zn 3d": {"electrons_per_atom": 10.0, "centre_eV": -7.44, "lower_mark_eV": -7.6, "upper_mark_eV": -7.2}, "Ga 4s": {"electrons_per_atom": 1.5, "centre_eV": -6.4, "lower_mark_eV": -8.6, "upper_mark_eV": -1.6}, "Ga 4p": {"electrons_per_atom": 3.0, "centre_eV": -2.51, "lower_mark_eV": -5.5, "upper_mark_eV": -0.3}}, "states_at_the_fermi_level_per_eV_per_atom": 0.45, "mean_states_per_eV_per_atom_in_ranges_from_the_fermi_level": {"−1.5 to 0 eV": 0.43, "−0.3 to 0 eV": 0.47, "0 to 0.3 eV": 0.43, "0 to 1.5 eV": 0.37}, "shares_at_the_fermi_level_percent": {"Ga 4p": 45, "Ca 3d": 22, "Cu 3d": 10, "Ga 4s": 4, "the rest": 18}, "states_at_the_fermi_level_per_eV_per_atom_of_its_element": {"Ca 3d": 0.51, "Cu 3d": 0.12, "Zn 3d": 0.01, "Ga 4s": 0.054, "Ga 4p": 0.68}}, "structure": {"cell": {"a": 4.206, "c": 9.851}, "sites": [["Ca", "2g", 0, 0.5, 0.2469], ["Cu", "1a", 0, 0, 0], ["Cu", "1b", 0.5, 0.5, 0], ["Cu", "2g", 0, 0.5, 0.6299], ["Zn", "1c", 0.5, 0.5, 0.5], ["Ga", "1d", 0, 0, 0.5], ["Ga", "2g", 0, 0.5, 0.8757]], "relaxed_in": "r²SCAN", "starting_structure": "a calculated one from the Alexandria database"}, "ground_state": {"method": "r²SCAN", "program": "our DFT code", "energy_above_hull_meV_per_atom": 35, "magnetic_order": "none"}, "notes_on_the_results": {"notes": ["Within 1.5 eV of the Fermi level the density of states, per eV and atom and averaged over about 0.1 eV, is highest (0.48) at −0.20 eV. Within 1.5 eV of the Fermi level it is lowest (0.30) at +1.30 eV."]}, "run_times": {"this_property": ["Our DFT code, r²SCAN single point with density of states, 2 runs (10 atoms, 324 k-points, 1,792-point k-mesh for the density of states): 34 to 37 s each on 16 vCPUs (AMD EPYC).", "Of these, the runs added for the analysis of the shells (methods run: r²SCAN) used 9.9 vCPU-minutes.", "Of these, the runs added for the analysis of the Fermi level (methods run: r²SCAN) used 9.1 vCPU-minutes.", "A calculation may also rest on runs that weren't added for it."]}}